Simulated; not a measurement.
{"formula": "La3BeVS7", "space_group": "P6_3", "property": "surface energy and band edges", "of": {"face": "(1 0 -1 0)", "termination": "La, with S at 1.14 Å, S at 1.77 Å and BeS at 2.43 Å beneath it as cut"}, "method": {"name": "r²SCAN on a slab, with HSE06 for the band edges that are marked so", "program": "dft", "known_error": "Magnets with a gap are untested, and on ten faces of other crystals ionisation energies were on average 0.8 eV too low in r²SCAN and 0.4 eV off in HSE06, and up to 1.7 and 1.1 too low."}, "notes": ["The slab was started in the crystal's magnetic order, and no other was tried at the face.", "The moments are sizes, for each element's outermost atoms, however deep those lie. Each is within a sphere whose radius is about 0.4 of its atom's shortest bond, so a change in that bond at the face changes the value by that alone.", "The cut isn't flat, but goes round some atoms.", "The cut breaks 19.7 La–S (2.97 to 3.67 Å) bonds per nm², for the two new faces together.", "The slab's atoms weren't shaken in DFT, so any distortion that orders the orbitals at the face may have been missed. In our tests with a U on six faces whose ions have a choice of orbitals, shaking lowered two surface energies, by 12 and 23%.", "The slab is bare and stoichiometric. A learned potential (PET-OMat) chose its cut and starting positions, from which r²SCAN relaxed it, with its middle held. A reconstruction may have been missed.", "The remaining notes are on the crystal's structure and ground state.", "r²SCAN can choose the wrong magnetic order, or give one to a crystal that really has none."], "caution": "The crystal's structure or ground state is in some doubt; see the notes after the results.", "structure": {"cell": {"a": 10.167, "c": 6.007}, "sites": [["La", "6c", 0.1419, 0.3908, 0], ["Be", "2b", "1/3", "2/3", 0.4137], ["V", "2a", 0, 0, 0.3001], ["S", "2b", "1/3", "2/3", 0.7634], ["S", "6c", 0.0799, 0.218, 0.5529], ["S", "6c", 0.1119, 0.5916, 0.2856]], "relaxed_in": "r²SCAN", "starting_structure": "a calculated one from the Materials Project", "slab": {"atoms": 72, "thickness_A": 26.5, "surface_cell": {"a": 6.01, "b": 10.15, "gamma": 90.0}}}, "values": {"surface_energy_J_per_m2": 0.88, "ionisation_energy_eV": 2.49, "electron_affinity_eV": 2.3, "ionisation_energy_hse06_eV": 3.02, "electron_affinity_hse06_eV": 1.81, "gap_at_face_eV": 0.19, "tensile_surface_stress_averaged_over_directions_N_per_m": 0.4, "outer_atoms_move_out_from_slab_middle_A": {"La": -0.32}, "moment_within_spheres_of_topmost_atoms_μB": {"V": 1.68}, "their_moment_within_spheres_in_the_crystal_μB": {"V": 1.71}}, "ground_state": {"method": "r²SCAN", "program": "dft", "energy_above_hull_meV_per_atom": 27, "magnetic_order": "ferromagnetic", "kind_of_order_is_decided_in_this_method": false}, "notes_on_the_results": {"notes": ["The remaining notes are on the crystal's structure and ground state.", "The magnetic order is undecided, since the lowest states are too close to rank with confidence.", "A distortion to a lower symmetry shifts atoms by up to 0.02 Å, which is averaged out in the structure that is given.", "Calculated moments can open a gap as narrow as this crystal's in one that is really a metal, as r²SCAN's do in TaSe₂, though a real gap may also be wider."]}, "run_times": {"this_property": ["The learned potential PET-OMat, first guess at the structure, which DFT may not use (24 atoms): 10 s on 4 vCPUs (AMD EPYC).", "The learned potential PET-OMat, screening and relaxations of candidate slabs, 5 runs: from 74 s (at most 96 atoms, 1 face) to 5.7 min (at most 96 atoms, 12 faces) on 16 vCPUs, summing to 15 min.", "r²SCAN single point, 19 runs (spin-polarised): from 30 s (24 atoms, 54 k-points) to 18 min (72 atoms, 36 k-points, cell with vacuum) on 16 vCPUs (AMD EPYC), summing to 84 min.", "r²SCAN single point, 3 runs (spin-polarised, cell with vacuum): from 14 min to 26 min (both of those: 96 atoms, 36 k-points) on 32 vCPUs, summing to 59 min.", "r²SCAN relaxation in a fixed cell, 6 runs (spin-polarised, cell with vacuum): from 4.8 min (48 atoms, 12 k-points, 11 steps) to 16 min (72 atoms, 8 k-points, 12 steps) on 16 vCPUs, summing to 54 min.", "r²SCAN relaxation in a fixed cell (96 atoms, 18 k-points, spin-polarised, cell with vacuum, 7 steps): 16 min on 32 vCPUs (Intel Xeon).", "r²SCAN single point with band energies, 3 runs (spin-polarised): from 37 s (24 atoms, 45 k-points, bands at 1 k-point) to 6.8 min (96 atoms, 10 k-points, bands at 14 k-points, cell with vacuum) on 16 vCPUs (AMD EPYC), summing to 12 min.", "r²SCAN single point with band energies (24 atoms, 12 k-points, bands at 1 k-point, spin-polarised): 30 s on 4 vCPUs (Intel Xeon).", "HSE06 single point with band energies (24 atoms, 12 k-points, bands at 7 k-points, spin-polarised): 3.3 min on 16 vCPUs (AMD EPYC).", "HSE06 single point, 2 runs (spin-polarised, cell with vacuum): 16 min (48 atoms, 6 k-points) and 42 min (72 atoms, 3 k-points) on 16 vCPUs (Intel Xeon).", "HSE06 single point (72 atoms, 8 k-points, spin-polarised, cell with vacuum): 27 min on 32 vCPUs (Intel Xeon).", "Together these used 115 vCPU-hours.", "These runs were for 5 cuts of its faces together."]}}